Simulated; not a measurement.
{"formula": "Na3FeIn2O6", "space_group": "C2/m", "property": "effective masses", "method": {"name": "r²SCAN+U without spin–orbit coupling or phonons, as the bare bands' conductivity masses, averaged over each edge's carriers at 300 K", "program": "The DFT code and BoltzTraP2 26.3.1"}, "notes": ["A carrier's mass is the harmonic mean over directions.", "The distance to the next band is the least at one k-point, among the states within 0.1 eV of the edge.", "The masses are averaged over magnetic domains.", "Spin–orbit coupling on its heavy atoms can change the masses markedly.", "The moments are held in their order, which a real crystal may have lost at 300 K. Another order, even of nearly the same energy, can halve or double a heavy mass.", "These masses can depend strongly on the U, and with the same U two codes differed by a quarter in one of our tests. Real carriers in such a crystal may hop as small polarons, which are left out.", "The remaining notes are on the crystal's structure and ground state.", "In our tests on oxides, the gap in r²SCAN with a U missed measured ones by 0.5 eV on average, and was about as often too wide as too narrow.", "r²SCAN+U can choose the wrong magnetic order, or give one to a crystal that really has none."], "caution": "Some of these results are doubtful; see the notes after them.", "structure": {"cell": {"a": 5.499, "b": 9.527, "c": 5.71, "beta": 108.72}, "sites": [["Na", "2a", 0, 0, 0], ["Na", "4g", 0, 0.3357, 0], ["Fe", "2d", 0, 0.5, 0.5], ["In", "4h", 0, 0.1668, 0.5], ["O", "4i", 0.2516, 0, 0.7082], ["O", "8j", 0.2292, 0.3408, 0.7106]], "relaxed_in": "r²SCAN+U (U = 2.5 eV on Fe)", "starting_structure": "a calculated one from the Alexandria database"}, "values": {"electron_mass_mₑ": 1.1, "electron_masses_by_direction_mₑ": {"along b": 0.78, "along a": 0.9, "normal to the ab plane": 2.5}, "electron_density_of_states_mass_mₑ": 0.91, "effective_density_of_conduction_states_at_300_K_per_cm3": 2.2e+19, "distance_to_the_next_conduction_band_of_its_spin_eV": 0.17, "hole_mass_mₑ": 4.8, "hole_masses_by_direction_mₑ": {"at 2° from a": 2.5, "along b": 5.1, "at 2° from the normal to the ab plane": 31}, "hole_density_of_states_mass_mₑ": 11, "effective_density_of_valence_states_at_300_K_per_cm3": 8.8e+20, "distance_to_the_next_valence_band_of_its_spin_eV": 0.01}, "ground_state": {"method": "r²SCAN+U", "program": "dft", "energy_above_hull_meV_per_atom": 18, "magnetic_order": "antiferromagnetic"}, "notes_on_the_results": {"notes": ["The magnetic cell is twice as large as the crystal's primitive cell. That folds the bands, so the next band can be the same one, brought from another wavevector.", "A check of the slopes at some points suggests that the interpolation makes the holes about 8% too heavy."], "on_the_method": {"known_error": "We have no test on magnets or on bands as narrow as its holes', whose masses depend strongly on the functional and the U, and whose real carriers often hop as small polarons."}}, "run_times": {"this_property": ["r²SCAN+U single point with band energies, 5 runs (24 atoms, 144 k-points, spin-polarised): from 43 s (bands at 109 k-points) to 2.9 min (bands at 305 k-points) on 16 vCPUs, summing to 7.2 min.", "BoltzTraP2, band interpolation and Boltzmann transport (24 atoms, 12 bands, 640 irreducible k-points): 12 s on 4 vCPUs (Intel Xeon).", "Together these used 1.9 vCPU-hours."]}}